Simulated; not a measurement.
{"formula": "La8Cu2Au", "space_group": "C2/m", "property": "optical response and colour of a metal", "method": {"name": "r²SCAN", "program": "dft", "known_error": "In our tests on 21 metals, its reflectance near 633 nm missed the measured one by 4 percentage points in the median, but by 19 to 28 in copper, TiN and AuAl₂, and in an earlier test by 38 in VN."}, "notes": ["The spectrum is that of independent particles, without local fields or spin–orbit coupling. The free electrons' damping isn't calculated, but taken as 0.1 eV. The transitions between bands are smeared by 0.1 eV, and their lifetimes, which would smooth peaks and dips, are left out.", "A reflectance is a flat surface's at normal incidence, and the colour is that of its mirror reflection in daylight. They and ε are means over polarisations. The film is free-standing and has that mean ε, and the sunlight is AM1.5G. The sphere is far smaller than the wavelength, and a value for a range is a mean over photon energy.", "r²SCAN misplaces the f levels of La, so the transitions from or to them are unreliable.", "The lowest plasmon is taken as the first energy at which ε₁ rises through zero with an ε₂ under 2, or under 5 if that zero is sharp. The strongest peak of energy loss can lie far higher. Over 8 eV ε₁ often grazes zero, so the plasmon can be many eV wide, and another zero could have counted. Its energy hasn't been tested against measurement."], "structure": {"cell": {"a": 18.831, "b": 5.284, "c": 7.08, "beta": 107.72}, "sites": [["La", "4i", 0.0891, 0, 0.4699], ["La", "4i", 0.1745, 0, 0.0043], ["La", "4i", 0.3032, 0, 0.6484], ["La", "4i", 0.4718, 0, 0.2168], ["Cu", "4i", 0.3242, 0, 0.258], ["Au", "2a", 0, 0, 0]], "relaxed_in": "r²SCAN", "starting_structure": "a calculated one from the Alexandria database"}, "values": {"unscreened_plasma_energy_of_free_electrons_eV": 2.49, "least_unscreened_plasma_energy_over_polarisations_eV": 2.01, "polarisation_of_plasmon_and_onset": "in the direction in which the crystal conducts best", "lowest_plasmon_eV": 10.62, "interband_onset_eV": null, "reflectance_percent": {"450 nm": 63, "550 nm": 69, "633 nm": 68, "650 nm": 68}, "permittivity_at_633_nm": {"ε1": -13, "ε2": 24}, "interband_ε2": {"0.5 eV": 92, "0.75 eV": 66, "1 eV": 51, "1.25 eV": 40, "1.5 eV": 33, "2 eV": 23, "3 eV": 7.7, "5 eV": 4.8}, "plasmonic_quality_−ε1/ε2_at_633_nm": 0.54, "colour_CIELAB": {"L*": 86, "a*": -2, "b*": 4, "C*": 5}, "sunlight_absorbed_by_an_opaque_piece_percent": 33, "daylight_through_a_10_nm_film_percent": 22, "width_of_hyperbolic_range_eV": 0.0, "absorption_of_a_small_sphere_in_water_um2_per_um3": {"400 to 700 nm": 19, "700 to 1350 nm": 3.8}, "mean_interband_ε2_from_800_to_2500_nm": 53}, "ground_state": {"method": "r²SCAN", "program": "dft", "energy_above_hull_meV_per_atom": 23, "magnetic_order": "none"}, "notes_on_the_results": {"notes": ["The free electrons' plasma energy is 2.49 eV (2.7 along b, 2.7 at 11° from c and 2.0 at 29° from a). The plasmon is given for light polarised in the direction in which the crystal conducts best. That polarisation's ε₁ first rises through zero at 0.51 eV, but with an ε₂ of 86 that is too damped to count as a plasmon. The lowest zero that is sharp, or has little loss, is the plasmon at 10.62 eV.", "For light polarised in the direction in which the crystal conducts best, the ε₂ of the transitions between bands is already over 1 at 0.3 eV, the lowest energy that is looked at, so no onset is given. A clear window, in which it stays under 1 just above the plasmon, is looked for only where the plasmon lies under 5 eV.", "At 633 nm, depending on the polarisation, the reflectance runs from 67 to 70%, a contrast of 4 points by the unrounded values.", "The absorption of a small sphere of it in water has no strong, clear peak between 0.5 and 5 eV, but rises to 109 μm² per μm³ by 5 eV. The sphere's plasmon needs ε₁ near −3.5 and a small ε₂.", "From 0.51 eV to 0.66 eV, ε₁ is negative for one polarisation and positive for another, and that is the widest of several such stretches. But to count as hyperbolic it has to be larger in size than ε₂ in both, and no such range is 0.05 eV wide. Within that stretch it comes nearest at 0.57 eV, where ε is −13 + 93i at 34° from a and 2.1 + 81i along b."]}, "run_times": {"this_property": ["r²SCAN single point with independent-particle optics (11 atoms, 200 k-points, 100-point k-mesh for the optics, 261 bands, k·p interpolation between the k-points): 2.6 min on 16 vCPUs (Intel Xeon)."]}}